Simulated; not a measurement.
{"formula": "Y(NH3)(BH4)3", "space_group": "Cmc2_1", "property": "effective masses", "method": {"name": "r²SCAN+rVV10 without spin–orbit coupling or phonons, as the bare bands' conductivity masses, averaged over each edge's carriers at 300 K", "program": "The DFT code and BoltzTraP2 26.3.1", "known_error": "In our tests against HSE06 with spin–orbit coupling, r²SCAN's mean masses were 8% off for the electrons of 12 semiconductors and 13% off for the holes of nine, which were mostly too light."}, "notes": ["The layers lie in the ab plane.", "A carrier's mass is the harmonic mean over directions.", "The distance to the next band is the least at one k-point, among the states within 0.1 eV of the edge.", "Coordinates of k are in the reciprocal axes of the conventional cell.", "The remaining notes are on the crystal's structure and ground state.", "The gap in r²SCAN+rVV10 is typically 20 to 30% too narrow, by our tests."], "structure": {"cell": {"a": 7.768, "b": 7.661, "c": 11.564}, "sites": [["N", "4a", 0, 0.2343, -0.0099], ["H", "4a", 0, 0.0854, 0.3421], ["H", "4a", 0, 0.1031, 0.9744], ["H", "4a", 0, 0.1653, 0.5079], ["H", "8b", 0.1052, 0.283, 0.9486], ["H", "8b", 0.1272, 0.2993, 0.3842], ["H", "8b", 0.1276, 0.0266, 0.1714], ["H", "8b", 0.1488, 0.4858, 0.5927], ["H", "8b", 0.1642, 0.4769, 0.7688], ["H", "8b", 0.2065, 0.2673, 0.674], ["Y", "4a", 0, 0.2939, 0.1988], ["B", "4a", 0, 0.21, 0.4087], ["B", "8b", 0.2231, 0.4259, 0.6766]], "relaxed_in": "r²SCAN+rVV10", "starting_structure": "a calculated one from the Materials Project"}, "values": {"electron_mass_mₑ": 0.95, "electron_masses_by_direction_mₑ": {"along a": 0.55, "along b": 0.77, "along c": 16}, "electron_mass_within_layers_mₑ": 0.65, "electron_density_of_states_mass_mₑ": 1.6, "effective_density_of_conduction_states_at_300_K_per_cm3": 5.3e+19, "conduction_bottom_at": "Γ", "distance_to_the_next_conduction_band_eV": 0.0, "hole_mass_mₑ": 2.2, "hole_masses_by_direction_mₑ": {"along b": 1.3, "along a": 2.4, "along c": 6.5}, "hole_mass_within_layers_mₑ": 1.6, "hole_density_of_states_mass_mₑ": 3.6, "effective_density_of_valence_states_at_300_K_per_cm3": 1.7e+20, "valence_top_at": "zone-boundary point k = (1, 0, 0)", "distance_to_the_next_valence_band_eV": 0.0}, "ground_state": {"method": "r²SCAN+rVV10", "program": "dft", "energy_above_hull_meV_per_atom": 8, "magnetic_order": "none"}, "run_times": {"this_property": ["r²SCAN+rVV10 single point with band energies, 6 runs (40 atoms, 36 k-points): from 9 s (bands at 9 k-points) to 27 s (bands at 320 k-points) on 16 vCPUs (AMD EPYC), summing to 1.9 min.", "BoltzTraP2, band interpolation and Boltzmann transport (40 atoms, 8 bands, 471 irreducible k-points): 11 s on 4 vCPUs (AMD EPYC).", "Together these used 31 vCPU-minutes."]}}